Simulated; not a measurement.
{"formula": "CaB4S7", "space_group": "Pmn2_1", "property": "point defect", "of": {"defect": "Cl on S's site", "site": ["S", "4b", 0.1232, 0.3328, 0.4668]}, "method": {"name": "r²SCAN supercell at one k-point, searched from several starting structures in PBEsol, corrected for its size, and set against HSE06's band edges", "program": "VASP 6.6.1, with our DFT code for the band edges and the permittivity, and pydefect 0.10.1 for the correction"}, "notes": ["The remaining notes are on the crystal's structure and ground state.", "The gap in r²SCAN is typically 20 to 30% too narrow, by our tests."], "caution": "Some of these results are doubtful; see the notes after them.", "values": {"host_band_gap_eV": 3.77, "stable_charges": [1, 0, -1], "transition_levels": [{"charges": "+1/0", "above_valence_band_eV": 2.69, "below_conduction_band_eV": 1.09}, {"charges": "0/-1", "above_valence_band_eV": 3.0, "below_conduction_band_eV": 0.78}], "formation_energy_with_fermi_level_at_valence_band_top_eV": {"+1": -0.07, "0": 2.62, "-1": 5.61}, "formation_energy_with_fermi_level_in_mid_gap_eV": 1.81, "growth_for_these_energies": {"favours_the_defect": "most", "chemical_potentials_from_elements_at_0_K_eV": {"Cl": -1.94, "S": -0.58}, "in_equilibrium_with": ["the phases into which the crystal would decompose, in its place", "solid B₂S₃ from our own calculations", "solid CaS from the Materials Project", "solid BS from our own calculations", "solid CaCl₂ from the Materials Project"]}, "unpaired_electrons": {"+1": 0, "0": 1, "-1": 0}, "capture_of_a_carrier": {"charge_before": 0, "captures": "hole", "zero_phonon_line_eV": 2.69, "relaxation_energy_eV": 1.1, "mean_phonon_energy_meV": 44, "huang_rhys_factor": 24.8, "classical_barrier_to_nonradiative_capture_eV": 0.58, "emission_peak_if_radiative_eV": 1.59, "emission_width_at_300_K_eV": 0.62}}, "structure": {"cell": {"a": 13.165, "b": 5.469, "c": 5.27}, "sites": [["Ca", "2a", 0, 0.1569, 0], ["B", "4b", 0.1228, 0.6694, 0.3721], ["B", "4b", 0.2475, 0.1744, 0.389], ["S", "2a", 0, 0.8238, 0.4878], ["S", "4b", 0.1232, 0.3328, 0.4668], ["S", "4b", 0.1255, 0.7124, 1.0106], ["S", "4b", 0.2402, 0.8385, 0.5111]], "relaxed_in": "r²SCAN", "starting_structure": "a calculated one from the Alexandria database"}, "ground_state": {"method": "r²SCAN", "program": "our DFT code", "energy_above_hull_meV_per_atom": 43, "magnetic_order": "none"}, "notes_on_the_results": {"notes": ["Charges from +1 to −1 were calculated, in a supercell of 96 atoms whose images lie 10.9 Å apart. There, at one mean-value k-point, away from Γ, VASP relaxed 15 defect structures with PBEsol, and then, with r²SCAN, the best at each charge that the defect held. A relaxation stops, often at its first step in the second functional, once it is predicted to gain under 4 meV more in the first or 8 meV in the second, and that gain is counted. One that runs out of steps may have up to 50 meV left. The size correction (after Kumagai and Oba) uses a static permittivity of 11.1 to 17.9 by axis. Of three sites it is on the one that is lowest at a charge of +1, by 0.03 and 0.69 eV in PBEsol. Its other charges were started only there, and on another site its levels may differ. Of the four sites that S has, only three were calculated.", "Aligned by the mean electrostatic potential, HSE06's valence-band top lies 0.44 eV below r²SCAN's, and its conduction-band bottom 0.23 eV above r²SCAN's, whose gap is 3.11 eV with the supercell's settings. Unless it is said below, a deep level stays put while those edges move, so its depth changes by that edge's shift.", "At a charge of +1, it has 1 B at 1.87 Å, where S had 2 B at 1.90 Å (of which 1 B is now 2.62 Å away). At a charge of 0, with one unpaired electron and 53% of the atoms' spin on one B, it has 1 B at 1.87 Å, where S had 2 B at 1.90 Å (of which 1 B is now 3.20 Å away), and one B atom has moved 1.1 Å away from the defect's site. At a charge of −1, it has 1 B at 1.87 Å, where S had 2 B at 1.90 Å (of which 1 B is now 3.50 Å away), and one B atom has moved 1.4 Å away from the defect's site.", "These energies put the crystal 43 meV per atom above its competing phases of other formulas, so it is taken as level with them, which narrows the chemical potentials' range or fixes them.", "At a charge of 0 the defect can capture a hole from the valence-band top, which frees 2.69 eV. The atoms then move, by 6.3 amu^½ Å in mass-weighted distance, and give 1.10 eV to phonons, so the emission peaks at 1.59 eV. Of that relaxation, 0.13 eV is the correction for the cell's size, mostly for the ions' polarisation beyond it. The motion and its forces are only those within the cell. By the forces that set off that motion, the phonons' mean energy is 44 meV, and so the Huang–Rhys factor is 25. That makes the band 0.52 eV wide at half its height in the cold, and 0.62 eV at 300 K. The two states' parabolas cross 0.58 eV up, which is the classical barrier to capture without light. Any error in HSE06's gap passes into these energies. Stiff modes rule the phonons' mean energy, so the Huang–Rhys factor is a lower bound. The hole is taken from its band's edge, though by this method it first traps itself in this crystal, by 0.28 eV, which would lower the zero-phonon line by as much. In our tests in GaN, this method's emission peaks were 0.15 to 0.9 eV too low.", "Cl₂ is taken as no richer than at 1000 K and 1 bar, and all else is at 0 K. With the Fermi level less than 0.07 eV above the valence-band top its energy is below zero, so it would form until it had pushed the Fermi level back.", "Only the nearest neighbours are listed, so longer bonds may be left out. HSE06 often makes so wide a gap too narrow, by a few tenths of an eV or, in the widest, by over 2 eV, so levels may lie further from one edge or both than is given, and one just inside the true gap may be missed. The edges' error also passes into the formation energies of charged states, and of those with a shallow or localised carrier."], "on_the_method": {"known_error": "Twenty donors' levels were 0.15 eV from measured ones on average, but the seven deeper than 0.1 eV were 0.4 off and the worst 1.4; formation energies were 0.5 eV off for Schottky and Frenkel pairs, nearly all in halides, and a like calculation of neutral oxygen vacancies was 0.8 eV off."}}, "run_times": {"this_property": ["Our DFT code, r²SCAN single point (24 atoms, 36 k-points): 22 s on 4 vCPUs (Intel Xeon).", "Our DFT code, HSE06 single point with band energies (24 atoms, 18 k-points, bands at 6 k-points): 99 s on 16 vCPUs (AMD EPYC).", "Our DFT code, r²SCAN single point with band energies (24 atoms, 64 k-points, bands at 4 k-points): 52 s on 4 vCPUs (Intel Xeon).", "Our DFT code, r²SCAN DFPT Γ-point phonons, permittivity and Born charges with their ground state (24 atoms, 36 k-points, further k-points of its own for the field's response): 71 s on 16 vCPUs (AMD EPYC).", "Our DFT code, r²SCAN DFPT Γ-point phonons with their ground state (24 atoms, 100 k-points): 90 s on 16 vCPUs (AMD EPYC).", "pydefect, finite-size charge corrections, 15 runs: 3 to 4 s each on 4 vCPUs (AMD EPYC), summing to 49 s.", "Its runs, timed or not, include those on the perfect crystal, and any on an element, but not those behind its hull of competing phases."]}}